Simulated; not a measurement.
{"formula": "Rb5Zr4F21", "space_group": "P2_1", "property": "relaxed structure and formation energy", "method": {"name": "r²SCAN", "program": "dft", "known_error": "On oxides and halides in our tests, it missed measured formation enthalpies by 0.07 eV per atom and volumes by 1% on average. Its competing phases and elements may have used any of our builds. Put on one zero, their energies agreed within 0.13 meV per atom in nine of ten, but about one magnetic run in fifty ended in another state."}, "notes": ["The hull is built from a list of measured and predicted phases of these elements, in the same method. Most of those were relaxed by a learned potential and then loosely by DFT, which in a few left the potential's cell as it was.", "In our tests the cohesive energies of 22 transition metals missed by 0.4 eV per atom on average, and a compound carries its elements' errors in proportion.", "A label such as Rb1 counts that element's sites, in the structure's order.", "The formation energy is relative to bcc Rb, ω-Zr (lower in r²SCAN than its usual form) and F₂ molecules.", "Our list of phases has no other structure of this formula, so none was compared.", "The gap of a halide in r²SCAN is typically 25 to 35% too narrow, by our tests."], "values": {"formation_energy_eV_per_atom": -3.784, "energy_above_hull_meV_per_atom": 9, "cohesive_energy_eV_per_atom": 5.28, "band_gap_eV": 6.68, "gap_is_direct": true, "least_direct_gap_eV": 6.68, "density_g_per_cm3": 3.95, "volume_Å3_per_atom": 16.67, "magnetic_order": "none", "dimensions_of_bonding": 3, "is_polar": true, "nearest_neighbours_Å": {"Zr–F": 1.97, "Rb–F": 2.73}, "neighbours": {"Rb1": "12 F at 2.80 to 3.34 Å [2 more F at 3.95 to 4.04 Å]", "Rb2": "9 F (8 at 2.76 to 3.06 and 1 at 3.46 Å) [1 more F at 3.66 Å]", "Rb3": "11 F at 2.77 to 3.32 Å", "Rb4": "10 F at 2.73 to 3.51 Å [2 more F at 3.78 to 3.79 Å]", "Rb5": "8 F at 2.74 to 3.37 Å [2 more F at 3.58 to 3.60 Å]", "Zr1": "6 F at 1.97 to 2.12 Å [ZrF₆ octahedron, angles 81 to 99°]", "Zr2 and Zr3": "7 F at 1.97 to 2.25 Å", "Zr4": "8 F at 2.00 to 2.25 Å [ZrF₈ triangular dodecahedron]", "F1, F11 and F17": "1 Zr at 1.98 to 1.99 Å and 2 Rb at 2.73 to 3.16 Å", "F2, F5, F9, F10, F14, F19 and F21": "1 Zr at 1.97 to 2.02 Å and 3 Rb at 2.74 to 3.34 Å", "F3": "1 Zr at 2.03 Å and 4 Rb (1 at 2.78 and 3 at 3.17 to 3.37 Å)", "F4 and F8": "1 Zr at 2.02 to 2.05 Å and 4 Rb at 2.77 to 3.32 Å", "F6": "1 Zr at 2.02 Å and 3 Rb (1 at 2.80, 1 at 2.83 and 1 at 2.85 Å)", "F7 and F18": "2 Zr at 2.13 to 2.25 Å (112 to 113° apart) and 2 Rb at 3.05 to 3.46 Å", "F12": "2 Zr at 2.12 and 2.13 Å (153° apart) and 1 Rb at 3.10 Å", "F13": "2 Zr at 2.13 and 2.14 Å (152° apart) and 1 Rb at 3.51 Å", "F15 and F20": "2 Zr at 2.12 to 2.25 Å (112 to 114° apart) and 1 Rb at 3.05 to 3.06 Å", "F16": "2 Zr at 2.05 and 2.23 Å (162° apart)"}, "shortest_distances_of_other_pairs_Å": {"Zr–Zr": 3.63, "Rb–Zr": 3.69, "Rb–Rb": 3.99}, "lowest_mixture_of_other_formulas": [{"formula": "RbZrF5", "space_group": "P-1", "share_of_atoms": 0.7, "formation_energy_eV_per_atom": -3.841, "structure_is_from": "the Materials Project"}, {"formula": "Rb2ZrF6", "space_group": "C2/c", "share_of_atoms": 0.3, "formation_energy_eV_per_atom": -3.681, "structure_is_by_analogy": true}], "energy_above_that_mixture_meV_per_atom": 9}, "measured": ["Measured at an unlisted temperature: a = 7.868 Å, b = 11.222 Å, c = 11.520 Å and β = 98.30° (Brunton, Acta Crystallographica B 27, 1944, 1971; COD 2106788). The relaxed volume is 0.6% smaller. In the measured cell, the relaxed fractional coordinates put every atom within 0.18 Å of its measured place.", "Measured: volume 16.77 Å³/atom (diffraction)."], "structure": {"cell": {"a": 7.819, "b": 11.175, "c": 11.574, "beta": 98.42}, "sites": [["Rb", "2a", 0.0248, 0, 0.2431], ["Rb", "2a", 0.1616, 0.6639, 0.3984], ["Rb", "2a", 0.1905, 0.8468, 0.9542], ["Rb", "2a", 0.2817, 0.5093, 0.1099], ["Rb", "2a", 0.3171, 0.9622, 0.6106], ["Zr", "2a", 0.1707, 0.291, 0.4113], ["Zr", "2a", 0.213, 0.1857, 0.9095], ["Zr", "2a", 0.4669, 0.6466, 0.7754], ["Zr", "2a", 0.4974, 0.826, 0.268], ["F", "2a", -0.0051, 0.2805, 0.2705], ["F", "2a", 0.0111, 0.3769, 0.499], ["F", "2a", 0.063, 0.0809, 0.7929], ["F", "2a", 0.0406, 0.1172, 0.005], ["F", "2a", 0.1027, 0.1317, 0.4689], ["F", "2a", 0.1128, 0.3478, 0.9391], ["F", "2a", 0.2322, 0.264, 0.7431], ["F", "2a", 0.2559, 0.7788, 0.187], ["F", "2a", 0.2835, 0.4316, 0.3479], ["F", "2a", 0.2981, 0.6184, 0.8838], ["F", "2a", 0.3348, 0.6936, 0.6219], ["F", "2a", 0.3233, 0.179, 0.3195], ["F", "2a", 0.3386, 0.1992, 0.086], ["F", "2a", 0.344, 0.8916, 0.3787], ["F", "2a", 0.3437, 0.4822, 0.701], ["F", "2a", 0.3634, 0.3013, 0.5512], ["F", "2a", 0.381, 0.0526, 0.9104], ["F", "2a", 0.3861, 0.9898, 0.1741], ["F", "2a", 0.4327, 0.8218, 0.8], ["F", "2a", 0.4556, 0.2927, 0.905], ["F", "2a", 0.4809, 0.6514, 0.3031]], "relaxed_in": "r²SCAN", "before_relaxation": {"source": "a measured one from the Crystallography Open Database", "space_group": "P2_1", "cell": {"a": 7.868, "b": 11.222, "c": 11.52, "beta": 98.3}, "sites": [["Rb", "2a", 0.0234, 0, 0.2455], ["Rb", "2a", 0.165, 0.6621, 0.4057], ["Rb", "2a", 0.1914, 0.8515, 0.9555], ["Rb", "2a", 0.2818, 0.5145, 0.1091], ["Rb", "2a", 0.3139, 0.9709, 0.6152], ["Zr", "2a", 0.1748, 0.2978, 0.4072], ["Zr", "2a", 0.217, 0.1903, 0.9068], ["Zr", "2a", 0.4648, 0.6502, 0.7758], ["Zr", "2a", 0.4964, 0.8314, 0.2721], ["F", "2a", 0.007, 0.2843, 0.266], ["F", "2a", 0.017, 0.3813, 0.488], ["F", "2a", 0.056, 0.0923, 0.788], ["F", "2a", 0.056, 0.1133, 0.003], ["F", "2a", 0.103, 0.1423, 0.466], ["F", "2a", 0.112, 0.3453, 0.94], ["F", "2a", 0.237, 0.2693, 0.742], ["F", "2a", 0.26, 0.7843, 0.19], ["F", "2a", 0.285, 0.4333, 0.346], ["F", "2a", 0.298, 0.6203, 0.882], ["F", "2a", 0.325, 0.6973, 0.625], ["F", "2a", 0.328, 0.1843, 0.321], ["F", "2a", 0.344, 0.1963, 0.08], ["F", "2a", 0.347, 0.8933, 0.383], ["F", "2a", 0.351, 0.4853, 0.699], ["F", "2a", 0.365, 0.3073, 0.547], ["F", "2a", 0.375, 0.0523, 0.896], ["F", "2a", 0.39, 0.9923, 0.175], ["F", "2a", 0.434, 0.8223, 0.802], ["F", "2a", 0.455, 0.2913, 0.901], ["F", "2a", 0.481, 0.6593, 0.31]]}}, "notes_on_the_results": {"notes": ["DFT reaches this structure both by itself and after a learned potential has taken the relaxation's first steps. No distortion of lower symmetry was looked for, except any that an order of spins or orbitals brings, so the crystal may be unstable against one.", "Through its 6 to 8 F, each Zr shares edges with 0 to 2 Zr, and corners with 1 to 2 Zr. That count leaves out Rb.", "The Rb₂ZrF₆ in the mixture lies 5 meV per atom below a measured form, which is in space group P-3m1 (COD 1534286).", "The relaxed crystal is itself among the listed phases, one from the Materials Project, and the Materials Project or the COD lists a sample in its space group.", "No moments survive from a start with parallel spins.", "The band gap is direct, at the zone-boundary point k = (0.5, 0, −0.5). Here k is in the reciprocal axes of the conventional cell."]}, "run_times": {"relaxation_and_ground_state": ["The learned potential PET-MAD, first guess at the structure, which DFT may not use (60 atoms): 42 s on 4 vCPUs (Intel Xeon).", "r²SCAN single point, 3 runs (60 atoms): from 19 s to 25 s (both of those: 12 k-points, spin-polarised) on 16 vCPUs (AMD EPYC), summing to 68 s.", "r²SCAN relaxation, 2 runs (60 atoms, 12 k-points, 5 steps): 19 to 25 s each on 16 vCPUs (AMD EPYC).", "r²SCAN single point with band energies, 2 runs (60 atoms, 12 k-points): 52 s (bands at 54 k-points) and 2.6 min (bands at 40 k-points) on 16 vCPUs.", "Together these used 88 vCPU-minutes."]}}